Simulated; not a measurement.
{"formula": "ErPdSb", "space_group": "F-43m", "property": "the elastic constants, and the bulk, shear and Young's moduli", "method": {"name": "small strains, starting from the crystal as relaxed in r²SCAN", "program": "our DFT code", "run_in": "r²SCAN", "as_run": ["Our DFT code strained the relaxed crystal, in r²SCAN."], "in_general": "The cell is strained slightly along each independent direction, its atoms are relaxed, and the elastic constants are read from the stresses, in the ground state's own method and magnetic order. The moduli are Hill's means for a dense polycrystal at 0 K. They say how a perfect crystal gives at first, and nothing of when it yields or breaks. Our DFT code, VASP or ABINIT gives the forces and stresses, and our own scripts fit the constants to them. Outside our DFT code they also relax the atoms, and they correct VASP's stress for its cutoff.", "caveats": ["Our PAW files hold the 4f electrons of Er in the core, as those of a trivalent ion, so its 4f moments and levels are left out unless a method treats that shell by name."]}, "notes": ["Our DFT code strained the relaxed crystal, in r²SCAN."], "values": {"bulk_modulus_in_GPa": 100, "shear_modulus_in_GPa": 50, "Young's_modulus_in_GPa": 128}, "structure": {"cell": {"a": 6.518}, "sites": [["Er", "4a", 0, 0, 0], ["Pd", "4c", 0.25, 0.25, 0.25], ["Sb", "4b", 0.5, 0.5, 0.5]], "relaxed_in": "r²SCAN", "starting_structure": "a calculated one from the Materials Project"}, "notes_on_the_results": {"notes": ["Elastic constants in GPa (atoms relaxed under strains of about 1%): C₁₁ = 159, C₁₂ = 70.9, C₄₄ = 54.1.", "A polycrystal, by Hill's mean: bulk modulus 100 GPa, shear modulus 49.9 GPa, Young's modulus 128 GPa, Poisson's ratio 0.29."]}, "run_times": {"this_calculation": ["Our DFT code, r²SCAN relaxation in a fixed cell for the elastic constants, 2 runs (3 atoms, 16×16×16 k-mesh): 37 s (4 steps) and 38 s (3 steps) on 16 vCPUs (AMD EPYC)."]}}